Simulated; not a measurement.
{"formula": "SrFeRuO6", "space_group": "P312", "property": "surface energy and band edges", "of": {"face": "(1 0 -1 1)", "terminations": ["2 O, with Ru at 0.49 Å beneath it as cut", "O, with O at 0.10 Å and Fe at 0.52 Å beneath it as cut"]}, "method": {"name": "r²SCAN+U (U = 2.5 eV on Fe) on a slab, with HSE06 for the band edges that are marked so", "program": "dft"}, "notes": ["The cut breaks 5.7 Sr–O (2.51 Å), 2.9 Fe–O (1.85 Å) and 2.9 Ru–O (1.93 Å) bonds per nm², for the two new faces together.", "The slab's two sides differ, so its energy and stress are their means, and any pair of numbers is in the order of the terminations.", "With a U, the d or f electrons at a face may have several states, and no other was sought.", "The slab is bare and stoichiometric. A learned potential (PET-OMat) chose its cut and starting positions, from which r²SCAN+U relaxed it, with its middle held.", "The remaining notes are on the crystal's structure and ground state.", "r²SCAN+U can choose the wrong magnetic order, or give one to a crystal that really has none."], "caution": "Some of these results are doubtful; see the notes after them.", "structure": {"cell": {"a": 5.055, "c": 5.324}, "sites": [["Sr", "1a", 0, 0, 0], ["Fe", "1d", "1/3", "2/3", 0.5], ["Ru", "1f", "2/3", "1/3", 0.5], ["O", "6l", 0.3749, -0.0121, 0.6965]], "relaxed_in": "r²SCAN+U (U = 2.5 eV on Fe)", "starting_structure": "a calculated one from the Alexandria database", "slab": {"atoms": 108, "thickness_A": 20.3, "surface_cell": {"a": 5.06, "b": 13.79, "gamma": 90.0}}}, "values": {"mean_surface_energy_J_per_m2": null, "ionisation_energy_eV": null, "electron_affinity_eV": null}, "ground_state": {"method": "r²SCAN+U", "program": "dft", "energy_above_hull_meV_per_atom": 74, "magnetic_order": "antiferromagnetic"}, "notes_on_the_results": {"notes": ["The slab, or the cell that it's set against, may not have kept the crystal's state of spins and orbitals, since the slab has under a quarter of that cell's gap. So its figures are unreliable, and none is given as a value.", "The remaining notes are on the crystal's structure and ground state.", "The crystal has moments on Ru, which has no U, and in our tests on such compounds the gap in r²SCAN+U was typically a third of HSE06's.", "The ground state leaves out spin–orbit coupling, which is strong on Ru, and can change or remove the moments, and with them the order and any gap."], "on_the_method": {"known_error": "None applies, since it gives no value."}}, "run_times": {"this_property": ["The learned potential PET-OMat, first guess at the structure, which DFT may not use (18 atoms): 9 s on 4 vCPUs (AMD EPYC).", "The learned potential PET-OMat, screening and relaxations of candidate slabs, 4 runs: from 98 s (at most 96 atoms, 1 face) to 7.0 min (at most 200 atoms, 5 faces) on 16 vCPUs (AMD EPYC), summing to 18 min.", "r²SCAN+U relaxation in a fixed cell, 7 runs (spin-polarised, cell with vacuum): from 4.0 min (72 atoms, 10 k-points, 10 steps) to 15 min (108 atoms, 24 k-points, 7 steps) on 16 vCPUs (AMD EPYC), summing to 60 min.", "r²SCAN+U single point, 16 runs (spin-polarised): from 25 s (18 atoms, 168 k-points) to 31 min (108 atoms, 44 k-points, cell with vacuum) on 16 vCPUs (AMD EPYC), summing to 95 min.", "r²SCAN+U single point with band energies, 3 runs (spin-polarised, cell with vacuum): from 8.1 min (126 atoms, 12 k-points, bands at 14 k-points) to 18 min (108 atoms, 44 k-points, bands at 22 k-points) on 16 vCPUs (AMD EPYC), summing to 42 min.", "r²SCAN+U single point with band energies, 2 runs (18 atoms, bands at 1 k-point, spin-polarised): 11 s (32 k-points) and 20 s (108 k-points) on 4 vCPUs (AMD EPYC).", "HSE06 single point with band energies (18 atoms, 32 k-points, bands at 2 k-points, spin-polarised): 63 s on 16 vCPUs (AMD EPYC).", "HSE06 single point, 3 runs (spin-polarised, cell with vacuum): from 7.2 min (90 atoms, 4 k-points) to 19 min (108 atoms, 4 k-points) on 16 vCPUs, summing to 41 min.", "Together these used 69 vCPU-hours.", "These runs were for 4 cuts of its faces together."]}}